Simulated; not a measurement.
{"material": "amorphous Ge₂₉Sb₇Te₆₄", "family": "selector and phase-change alloys", "design": {"base": "Te", "second": "Ge", "second_percent": 29, "third": "Sb", "third_percent": 7, "fourth": null, "fourth_percent": 0}, "nominal_atomic_percent": {"Ge": 29.0, "Sb": 7.0, "Te": 64.0}, "method": "One cell of this glass, which learned potentials quenched from the melt and DFT then relaxed. One cell's values scatter about the glass's. The melts were cooled under a load, which was chosen to bring six trial glasses near their measured densities. So fast a quench leaves more disorder than a real glass has, and the composition may really crystallise or unmix. The cells were relaxed in r²SCAN+rVV10 at one k-point, without spin, first by VASP and then more tightly by our DFT code, which moved this cell's atoms by up to 0.28 Å. The density, the neighbours, the spectrum and HSE06's levels are our DFT code's, of the cells as it left them. The moduli, the formation energy and any dielectric constant are VASP's, of the cells as VASP had left them. A cell counts as relaxed if no force is over 0.15 eV/Å. A learned potential proposes how the ions follow a strain or a field, and directions in which it slides are pinned. That can leave one cell's modulus a fifth too high. The moduli are Voigt's averages, an upper bound. Neighbours are counted within 0.4 Å of the sum of their covalent radii but not across four-membered rings, and their means are over the atoms. The mean bond length averages each kind of bond's median. The formation energy is from the elements' crystals and molecules, whose runs had their own cutoff and k-meshes, with no correction. The electrons' responses are plain r²SCAN's. The spectrum is our DFT code's, of independent electrons on a 2×2×2 mesh, with the empty bands raised by HSE06's shift. Tauc's line is fitted where α is 100,000 to 400,000 per cm. The index is at 1550 nm, from that spectrum alone. The index leaves out the defects' absorption, below the Tauc gap or under 0.25 eV in r²SCAN. A nearly gapless cell's index can be a fifth from the others'. In plain r²SCAN this cell's gap is 0.25 eV at Γ, but 0.09 eV on the spectrum's mesh, so a gap at Γ overstates its band gap.", "check_against_measurements": {"summary": "Against measurements on chalcogenide films and glasses, this method's mean error, and its root-mean-square error in a change, were: density 3% low and 4% (32 cases, and 1 with no value); Young's modulus 14% low and 20% (32 cases); index 7% high and 11% (18 cases); dielectric constant κ 4% high and 24% (8 cases, and 2 with no value); Tauc gap 22% low and 29% (27 cases). Over amorphous materials of all sorts, they were 1% high and 2% for 50 bond lengths, and 1% high and 13% for 53 coordination numbers. Between like materials the Tauc gap did no better than predicting no change. There were too few cases to judge dielectric constant κ. No formation energy or thermal conductivity was compared. The check didn't have our DFT code's relaxation, spectra and levels, so the errors with those are untested.", "properties": {"density": {"bar": "met", "least_change_taken_as_resolved": "10%"}, "Young's modulus": {"bar": "missed, with an error in a change of 20%, against a bar of 13% and 44% for predicting no change", "least_change_taken_as_resolved": "22%"}, "refractive index": {"bar": "missed, with an error in a change of 11%, against a bar of 3.5% and 22% for predicting no change", "least_change_taken_as_resolved": "13%"}, "mean bond length": {"bar": "missed, with an error in a change of 2.7% among films, against a bar of 2% and 22% for predicting no change", "least_change_taken_as_resolved": "4%"}, "mean coordination number": {"bar": "missed, with an error in a change of 13% (15% among films), against a bar of 10% and 69% for predicting no change", "least_change_taken_as_resolved": "17%"}}, "failed": {"Tauc gap, between like materials": "an error in a change of 29%, against a bar of 9% and 24% for predicting no change"}}, "atoms_in_the_cell": {"Ge": 29, "Sb": 6, "Te": 63}, "density_g_per_cm3": 5.583, "youngs_modulus_gpa": null, "mean_coordination": 2.816, "mean_bond_length_angstrom": 2.733, "formation_energy_ev_per_atom": 0.062, "refractive_index": 4.699, "tauc_gap_ev": 0.543, "bulk_modulus_gpa": null, "shear_modulus_gpa": null, "hse06_gap_between_levels_at_gamma_ev": 0.427, "failures": ["It gave no response to a field. As VASP had left it, its gap in r²SCAN is under 0.25 eV, which is too narrow for a finite field."], "structure_from_the_learned_potential": {"cubic_cell_side_angstrom": 14.798, "positions_angstrom": {"Ge": [[1.961, 12.612, 6.561], [7.28, 10.78, 3.533], [5.07, 10.63, 2.205], [6.489, 6.814, 2.372], [10.672, 8.336, 11.761], [8.666, 8.97, 6.607], [9.892, 13.755, 3.94], [12.265, 11.631, 6.965], [10.477, 12.779, 10.053], [14.265, 11.957, 3.949], [13.576, 9.574, 9.763], [3.063, 0.702, 14.504], [1.152, 7.467, 3.159], [10.678, 7.142, 9.629], [13.391, 12.973, 1.712], [12.686, 0.846, 13.093], [5.13, 0.55, 10.685], [10.985, 5.817, 0.369], [4.622, 10.183, 12.757], [9.616, 3.665, 9.41], [8.949, 2.197, 0.893], [2.729, 11.639, 2.324], [10.126, 8.5, 2.982], [10.814, 2.161, 6.422], [5.507, 3.7, 5.749], [2.125, 7.55, 11.099], [4.672, 11.541, 10.655], [7.273, 9.078, 10.423], [3.175, 7.21, 4.673]], "Sb": [[5.467, 14.363, 3.9], [3.067, 14.795, 9.076], [2.398, 4.017, 1.414], [12.979, 4.599, 4.093], [2.836, 3.756, 12.021], [1.055, 2.938, 6.548]], "Te": [[10.571, 2.596, 13.463], [9.627, 6.94, 5.027], [8.545, 14.55, 6.227], [4.238, 10.372, 5.594], [12.949, 0.756, 1.429], [12.81, 4.031, 6.855], [9.249, 4.715, 1.971], [2.509, 12.789, 14.63], [5.439, 9.917, 8.76], [6.64, 13.234, 10.544], [7.552, 3.946, 11.002], [6.567, 5.022, 0.225], [3.723, 1.714, 6.083], [0.243, 10.548, 6.3], [13.951, 7.168, 4.867], [1.587, 5.933, 6.693], [5.66, 11.753, 14.605], [8.154, 7.168, 8.777], [12.168, 7.781, 1.528], [2.257, 9.18, 13.186], [13.142, 8.873, 12.263], [9.266, 10.575, 11.462], [0.55, 6.297, 0.915], [9.343, 6.717, 13.313], [9.045, 13.754, 14.059], [1.075, 2.365, 13.912], [4.256, 8.237, 1.669], [7.695, 13.363, 2.347], [8.454, 0.898, 12.232], [4.322, 5.047, 3.586], [12.909, 1.346, 10.284], [8.159, 9.183, 1.42], [6.039, 12.567, 6.134], [6.242, 8.144, 12.662], [0.691, 9.947, 2.124], [12.832, 4.169, 14.564], [11.149, 11.714, 1.238], [0.618, 5.53, 11.735], [6.305, 8.435, 5.249], [14.538, 12.872, 14.12], [8.889, 4.113, 6.973], [9.502, 12.145, 7.544], [3.746, 4.815, 8.159], [10.392, 1.172, 9.055], [11.735, 4.857, 10.276], [0.195, 14.679, 7.119], [12.064, 8.461, 7.898], [5.223, 1.314, 13.197], [1.243, 8.987, 9.061], [13.156, 12.199, 9.554], [6.26, 2.349, 9.131], [4.432, 6.398, 10.386], [1.318, 1.953, 10.014], [4.223, 1.629, 1.789], [12.765, 13.993, 5.579], [2.298, 12.546, 10.624], [0.412, 2.882, 3.794], [3.898, 5.518, 14.226], [10.99, 10.805, 3.945], [10.715, 1.468, 2.928], [1.77, 13.516, 3.923], [11.52, 13.139, 13.009], [7.136, 1.857, 4.3]]}}, "structure_relaxed_by_dft": {"cubic_cell_side_angstrom": 14.79, "positions_angstrom": {"Ge": [[2.014, 12.908, 6.458], [7.384, 11.08, 3.557], [5.301, 10.693, 2.058], [6.502, 6.845, 2.445], [10.609, 8.34, 11.924], [8.699, 8.969, 6.753], [9.788, 13.684, 3.772], [12.22, 11.536, 6.761], [10.373, 12.664, 9.815], [14.447, 11.906, 3.751], [13.532, 9.503, 9.771], [3.046, 0.743, 14.637], [1.179, 7.593, 3.243], [10.626, 7.098, 9.807], [13.411, 12.897, 1.53], [12.749, 0.842, 12.847], [4.967, 0.489, 10.61], [10.967, 5.683, 0.351], [4.62, 10.142, 12.72], [9.538, 3.57, 9.611], [9.056, 1.955, 0.9], [2.931, 11.732, 2.329], [10.192, 8.417, 3.039], [10.685, 1.854, 6.675], [5.61, 3.736, 5.808], [2.056, 7.486, 11.113], [4.634, 11.453, 10.592], [7.248, 8.965, 10.384], [3.149, 7.346, 4.825]], "Sb": [[5.114, 14.715, 4.006], [2.817, 14.753, 9.094], [2.461, 4.144, 1.538], [12.744, 4.904, 4.24], [2.796, 3.79, 12.153], [0.737, 3.134, 6.487]], "Te": [[10.512, 2.477, 13.372], [9.645, 6.919, 5.111], [8.523, 0.011, 5.979], [4.226, 10.302, 5.509], [13.048, 0.665, 1.343], [12.848, 4.121, 6.981], [9.27, 4.52, 1.975], [2.478, 12.907, 14.648], [5.488, 9.834, 8.694], [6.56, 13.196, 10.537], [7.42, 3.81, 11.135], [6.699, 4.93, 0.37], [3.853, 1.69, 6.072], [0.458, 10.718, 6.099], [13.922, 7.443, 4.938], [1.515, 6.059, 6.657], [5.897, 11.666, 14.439], [8.159, 7.024, 8.831], [12.195, 7.543, 1.626], [2.279, 9.1, 13.193], [13.114, 8.889, 12.298], [9.162, 10.531, 11.405], [0.569, 6.337, 1.08], [9.218, 6.734, 13.471], [9.353, 13.598, 14.421], [1.076, 2.425, 14.09], [4.372, 8.317, 1.602], [7.528, 13.616, 2.232], [8.375, 0.611, 12.543], [4.404, 5.22, 3.695], [12.988, 1.241, 10.083], [8.352, 9.413, 1.504], [5.775, 12.664, 6.045], [6.123, 7.995, 12.547], [0.878, 10.021, 2.047], [12.811, 4.033, 14.509], [11.261, 11.467, 1.242], [0.506, 5.57, 11.926], [6.451, 8.521, 5.232], [14.478, 12.88, 13.895], [8.979, 3.999, 7.113], [9.548, 12.153, 7.21], [3.51, 4.694, 8.157], [10.138, 1.024, 9.297], [11.645, 4.811, 10.473], [0.025, 14.756, 7.011], [12.016, 8.31, 7.982], [5.061, 1.342, 13.087], [1.191, 8.901, 9.077], [13.115, 12.115, 9.337], [6.119, 2.358, 9.167], [4.327, 6.329, 10.318], [1.136, 1.98, 10.135], [4.561, 1.86, 1.635], [12.721, 13.881, 5.42], [2.218, 12.416, 10.572], [0.102, 3.11, 3.735], [3.988, 5.493, 14.256], [11.702, 10.503, 3.849], [10.89, 1.348, 2.939], [1.856, 13.693, 3.776], [11.583, 13.184, 12.681], [7.141, 2.016, 4.156]]}}, "structure_as_vasp_had_left_it": {"cubic_cell_side_angstrom": 14.798, "positions_angstrom": {"Ge": [[1.98, 12.641, 6.519], [7.331, 10.954, 3.591], [5.229, 10.68, 2.096], [6.492, 6.826, 2.465], [10.642, 8.367, 11.915], [8.65, 8.997, 6.681], [9.869, 13.73, 3.891], [12.202, 11.65, 6.848], [10.35, 12.733, 9.882], [14.375, 11.845, 3.812], [13.564, 9.535, 9.754], [3.029, 0.728, 14.633], [1.103, 7.526, 3.168], [10.639, 7.176, 9.768], [13.444, 12.9, 1.57], [12.8, 0.884, 12.824], [5.016, 0.521, 10.678], [10.953, 5.709, 0.353], [4.62, 10.151, 12.759], [9.536, 3.655, 9.618], [9.068, 1.956, 0.869], [2.862, 11.698, 2.332], [10.166, 8.407, 3.045], [10.674, 1.953, 6.634], [5.631, 3.723, 5.749], [2.081, 7.513, 11.095], [4.642, 11.506, 10.663], [7.27, 9.055, 10.402], [3.142, 7.319, 4.676]], "Sb": [[5.125, 14.673, 3.981], [2.899, 14.753, 9.111], [2.416, 4.148, 1.445], [12.846, 4.731, 4.143], [2.875, 3.789, 12.08], [0.844, 3.091, 6.505]], "Te": [[10.555, 2.508, 13.36], [9.621, 6.911, 5.116], [8.487, 0.027, 6.038], [4.206, 10.419, 5.629], [13.026, 0.656, 1.278], [12.879, 4.045, 6.92], [9.248, 4.533, 1.961], [2.478, 12.884, 14.664], [5.482, 9.928, 8.723], [6.614, 13.228, 10.645], [7.431, 3.913, 11.17], [6.7, 4.954, 0.362], [3.88, 1.673, 6.067], [0.26, 10.569, 6.208], [13.907, 7.311, 4.896], [1.546, 6.026, 6.629], [5.898, 11.649, 14.5], [8.163, 7.121, 8.808], [12.18, 7.575, 1.625], [2.287, 9.098, 13.231], [13.164, 8.862, 12.273], [9.197, 10.583, 11.478], [0.463, 6.318, 0.968], [9.231, 6.752, 13.441], [9.369, 13.636, 14.426], [1.089, 2.421, 13.971], [4.316, 8.286, 1.683], [7.629, 13.488, 2.336], [8.418, 0.609, 12.491], [4.364, 5.139, 3.635], [13.004, 1.3, 10.032], [8.281, 9.316, 1.51], [5.904, 12.703, 6.052], [6.131, 8.013, 12.537], [0.779, 10.001, 2.056], [12.818, 4.09, 14.502], [11.279, 11.481, 1.185], [0.57, 5.522, 11.815], [6.296, 8.462, 5.324], [14.491, 12.89, 13.921], [8.934, 4.075, 7.125], [9.498, 12.196, 7.298], [3.612, 4.743, 8.105], [10.187, 1.115, 9.272], [11.678, 4.885, 10.409], [0.171, 14.66, 7.066], [12.033, 8.382, 7.94], [5.112, 1.332, 13.174], [1.227, 8.966, 9.057], [13.102, 12.163, 9.413], [6.141, 2.406, 9.228], [4.38, 6.385, 10.295], [1.201, 2.001, 10.061], [4.453, 1.865, 1.696], [12.739, 13.994, 5.534], [2.231, 12.487, 10.677], [0.223, 2.954, 3.73], [3.984, 5.52, 14.209], [11.541, 10.574, 3.844], [10.903, 1.377, 2.92], [1.85, 13.587, 3.883], [11.611, 13.226, 12.713], [7.15, 1.971, 4.112]]}}, "notes_on_the_results": {"why_null": "Values of youngs_modulus_gpa, bulk_modulus_gpa and shear_modulus_gpa that aren't known to be sound are left out."}, "run_times": ["melt and quench on a learned NEP in LAMMPS, and an anneal on PET-MAD-S 1.6, 6 runs (98 to 102 atoms): 860 to 1,334 s each on 4 vCPUs (AMD EPYC, Intel Xeon).", "r²SCAN+rVV10 relaxation in our DFT code, 5 runs (98 to 102 atoms): 68 to 104 s each on 8 vCPUs (AMD EPYC).", "r²SCAN optical spectrum and HSE06 levels in our DFT code, 5 runs (98 to 102 atoms): 112 to 201 s each on 16 vCPUs (AMD EPYC, Intel Xeon)."]}